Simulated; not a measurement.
{"formula": "Tb2FeC4", "space_group": "Ibam", "property": "orbital make-up of the electronic states", "method": {"name": "r²SCAN, with Löwdin's projections of the states", "program": "our DFT code", "known_error": "In our tests on 61 crystals, our DFT code and VASP agreed within 0.05 eV on a centre and 1 point on a share nine times in ten, but another choice of orbitals often changes a share by 10 to 60% of itself, and typically moves a centre by 0.1 eV, or by 0.3 for an early metal's d and 0.7 for a metal's p."}, "notes": ["Our DFT code projects the states on free atoms' orbitals, made orthogonal by Löwdin's method, and our own script averages over energy, so counts and shares are approximate.", "A shell's centre is the mean energy of the middle 80% of its filled states, over all its element's atoms, and its marks are the means around their 10% and 90% points. Its count includes its share of the bonds, so a formally empty shell has one too.", "Energies are from the Fermi level, and states are counted down to −12 eV, or −17 for Tb 5d and C 2p. A shell may have gaps between its marks, so its centre is a mean and needn't be a level. Weight in a distant band can pull a mark far out, and the centre too.", "Densities of states are of both spins, and are converged to about 5%, except beside narrow peaks and in dips. Those at the Fermi level are averaged over about 0.1 eV, so beside a steep edge they take in its tail.", "The rest of the states lies in shells that aren't named, such as most elements' outer s, or in no orbital, as between the atoms. Most metals' empty p shells aren't projected on, so their neighbours' counts and shares take in part of that weight.", "The d shell of Tb is wide enough to take in part of the neighbours' states, so its weight in the filled states and at the Fermi level can be too high.", "The remaining notes are on the crystal's structure and ground state.", "Tb is calculated as trivalent, with its 4f electrons held in the core, so their moment and levels are left out. Its PAW file is pslibrary's, regenerated with an added f projector that was set by agreement with VASP.", "r²SCAN puts the magnetic metals Cr, Fe and Co too low in energy beside many of their compounds, so one that has been made can seem unstable, most of all where that element is among its competing phases."], "caution": "The crystal's structure or ground state is in some doubt; see the notes after the results.", "values": {"filled_shells": {"Tb 5d": {"electrons_per_atom": 1.9, "centre_eV": -3.7, "lower_mark_eV": -10.7, "upper_mark_eV": -0.8}, "Fe 3d": {"electrons_per_atom": 6.8, "centre_eV": -2.07, "lower_mark_eV": -5.8, "upper_mark_eV": -0.7}, "C 2p": {"electrons_per_atom": 3.2, "centre_eV": -4.7, "lower_mark_eV": -9.7, "upper_mark_eV": -1.2}}, "states_at_the_fermi_level_per_eV_per_atom": 0.039, "mean_states_per_eV_per_atom_in_ranges_from_the_fermi_level": {"−1.5 to 0 eV": 0.55, "−0.3 to 0 eV": 0.15, "0 to 0.3 eV": 0.033, "0 to 1.5 eV": 0.31}, "shares_at_the_fermi_level_percent": {"Fe 3d": 39, "C 2p": 31, "Tb 5d": 26, "the rest": 4}, "states_at_the_fermi_level_per_eV_per_atom_of_its_element": {"Tb 5d": 0.035, "Fe 3d": 0.11, "C 2p": 0.021}}, "structure": {"cell": {"a": 7.459, "b": 9.692, "c": 5.031}, "sites": [["Tb", "8j", 0.1585, 0.3558, 0], ["Fe", "4a", 0, 0, 0.25], ["C", "8j", 0.1649, 0.0777, 0], ["C", "8j", 0.1638, 0.6279, 0]], "relaxed_in": "r²SCAN", "starting_structure": "a calculated one from the Materials Project"}, "ground_state": {"method": "r²SCAN", "program": "our DFT code", "energy_above_hull_meV_per_atom": 2, "magnetic_order_without_4f_moments": "antiferromagnetic"}, "notes_on_the_results": {"notes": ["Within 1.5 eV of the Fermi level the density of states, per eV and atom and averaged over about 0.1 eV, is highest (0.88) at −1.35 eV. It stays above half of that from −1.98 to −0.48 eV, which reaches beyond those 1.5 eV. Within 1.5 eV of the Fermi level it is lowest (0.026) at +0.10 eV.", "The remaining notes are on the crystal's structure and ground state.", "DFT often gives a metal weak moments, outside its 4f shells, that the real one lacks, so this one's may not be real."]}, "run_times": {"this_property": ["Our DFT code, r²SCAN single point with density of states (28 atoms, 192 k-points, 1,176-point k-mesh for the density of states, spin-polarised): 2.9 min on 16 vCPUs (AMD EPYC)."]}}